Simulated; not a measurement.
{"formula": "Fr2TaBr6", "space_group": "Fm-3m", "property": "refractive index and optical absorption", "method": {"name": "r²SCAN+rVV10 by independent particles, moved to HSE06's gap, without excitons, local fields, phonons or spin–orbit coupling", "program": "dft", "known_error": "We have no test on magnets, and in our tests on 54 other crystals with direct gaps over 1.2 eV, it missed the refractive index measured below the gap by 3% on average."}, "notes": ["Spin–orbit coupling, which is left out, may change the gap and this spectrum.", "The onsets share the error of HSE06's gap. In our one test on a magnet of a 4d or 5d metal HSE06's gap was about 2 eV wider than the measured one, and in 44 magnetic insulators of 3d metals it missed by 0.7 eV on average.", "Coordinates of k are in the reciprocal axes of the conventional cell.", "The remaining notes are on the crystal's structure and ground state.", "Nearly all the compounds of Fr from which the hull is built are copies of like elements' compounds, so a missing competing phase is likelier than usual.", "Without a U, the gap in r²SCAN+rVV10 of a compound with moments on an open d shell can be several times too narrow.", "The magnetic orders were compared without spin–orbit coupling, which is strong on Ta, and can change which is lowest.", "r²SCAN+rVV10 can choose the wrong magnetic order, or give one to a crystal that really has none."], "caution": "Some of these results are doubtful; see the notes after them.", "values": {"refractive_index_at_long_wavelengths": 2.07, "electronic_permittivity": 4.3, "refractive_index_at_589_nm": 1.83, "abbe_number": null, "onset_of_direct_absorption_at_1_per_μm_eV": 1.4, "onset_above_band_gap_eV": 0.11, "onset_of_direct_absorption_at_10_per_μm_eV": 1.41, "direct_absorption_at_589_nm_per_μm": 0, "efficiency_of_an_ideal_solar_cell_0.5_μm_thick_by_direct_absorption_percent": 9.9}, "structure": {"cell": {"a": 10.806}, "sites": [["Fr", "8c", 0.25, 0.25, 0.25], ["Ta", "4a", 0, 0, 0], ["Br", "24e", 0.2383, 0, 0]], "relaxed_in": "r²SCAN+rVV10", "starting_structure": "a guess, made by putting other elements into another crystal's structure, with its cell estimated from like compounds, by learned potentials and a fit to DFT's volumes"}, "ground_state": {"method": "r²SCAN+rVV10", "program": "dft", "energy_above_hull_meV_per_atom": 0, "magnetic_order": "ferromagnetic"}, "notes_on_the_results": {"notes": ["Every transition is moved up by 0.93 eV, which makes the least direct gap 1.40 eV, as in HSE06. The band gap in HSE06 is 1.29 eV, and without phonons nothing is absorbed between the two.", "The transition across r²SCAN+rVV10's least direct gap, at a point near k = (0.57, 0.29, 0.29), is weak: its Kane energy 2|p|²/m is 0.06 eV, as a mean over polarisations. No transition at that point up to 3.0 eV higher has a mean Kane energy of 1 eV. But absorption is strong just above that gap, so the transition across the least direct gap doesn't describe the edge.", "Up to 8 eV, the mean ε₂, smoothed by 0.1 eV, has peaks of 4.8 at 1.5 eV, 3.6 at 4.5 eV and 3.2 at 7.0 eV.", "The mean index rises by 0.2469 from 656 to 486 nm, for an Abbe number of 3.4, which doesn't count, since the crystal absorbs at or near those wavelengths.", "Sunlight (AM1.5G) offers 36.1 mA/cm² above the band gap of 1.29 eV, of which a film 500 nm thick on a mirror, with no reflection at its front, absorbs 11.2 by direct transitions. With only the radiative loss of a perfect absorber with that gap, a film's efficiency would be 9.9%. That is as uncertain as the absorption near the edge.", "The shift exceeds the gap that it corrects, so the strength of the absorption near the edge is uncertain. Where that absorption is strong, the index is uncertain too, even at long wavelengths. In a magnet one shift for all transitions is crude, and those within an ion's own shell, which colour many such crystals, are missing. Its magnetic order, with its orbitals, has less symmetry than the given structure, and so adds to any difference between polarisations. Domains, or warmth, would average that part out.", "The order of its spins splits polarisations that the given structure makes alike, so the spread of the onsets is unsure, and the birefringence may owe something to that order.", "The remaining notes are on the crystal's structure and ground state.", "A distortion to a lower symmetry strains the crystal by up to 0.6% and shifts atoms by up to 0.02 Å, which is averaged out in the structure that is given."]}, "run_times": {"this_property": ["HSE06 single point with band energies (9 atoms, 3×3×3 k-mesh, bands at 5 k-points, spin-polarised): 30 s on 16 vCPUs (Intel Xeon).", "r²SCAN+rVV10 single point with independent-particle optics, 2 runs (9 atoms, 5×5×5 k-mesh, spin-polarised): 91 s (1 k-point for the optics, 18 empty bands) and 15 min (60 empty bands, k·p interpolation between the k-points) on 4 vCPUs (Intel Xeon).", "Together these used 74 vCPU-minutes."]}}